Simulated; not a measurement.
{"formula": "Co3O4", "space_group": "Fd-3m", "property": "a first look at the phonon spectrum and its stability", "method": {"name": "harmonic phonons in a learned potential, starting from the crystal as relaxed in r²SCAN+U (U = 2.3 eV on Co)", "program": "the learned potential PET-OMat", "settings": {"potential": "PET-OMat"}, "run_in": "PET-OMat", "by_quantity": ["standard entropy: PET-OMat, harmonic, on a structure that the potential relaxed and DFT didn't, at 298 K", "heat capacity: PET-OMat, harmonic, at constant volume, on a structure that the potential relaxed and DFT didn't, at 298 K", "highest phonon at Γ without LO–TO splitting: PET-OMat, harmonic, on a structure that the potential relaxed and DFT didn't"], "in_general": "The potential, and not DFT, relaxes the crystal. Force constants come from moving each atom in a supercell. A potential has no electric fields or spins, so the LO–TO splitting is missing. In PET-MAD, 14 of 217 non-magnetic crystals known at room temperature have imaginary modes, and nine in ten of the stable ones' entropies lie within 8% of measured ones (CRC Handbook; Robie and Hemingway, 1995). The potential gives the forces, and no DFT is run. Our own scripts relax the crystal, and find the force constants and frequencies at the calculated wavevectors. phonopy interpolates, and the scripts sum over its modes."}, "notes": ["Dispersion: every mode's frequency in cm⁻¹ along three lines from Γ, in the reciprocal axes of the conventional cell, up to the wave that doubles the primitive cell. A point with * is interpolated."], "structure": {"origin_choice": 2, "cell": {"a": 8.084}, "sites": [["Co", "8a", 0.125, 0.125, 0.125], ["Co", "16d", 0.5, 0.5, 0.5], ["O", "32e", 0.2639, 0.2639, 0.2639]], "relaxed_in": "r²SCAN+U (U = 2.3 eV on Co)", "starting_structure": "a measured one from the Crystallography Open Database"}, "values": {"has_no_imaginary_phonon_by_a_learned_potential": true, "lowest_optical_phonon_at_Γ_(negative_if_imaginary)_by_a_learned_potential_in_cm⁻¹": 198, "highest_phonon_at_Γ_without_the_LO_shift_by_a_learned_potential_in_cm⁻¹": 684, "lowest_phonon_among_the_waves_that_double_the_cell_(negative_if_imaginary)_by_a_learned_potential_in_cm⁻¹": 105, "most_imaginary_phonon_(negative_or_0_if_there_is_none)_by_a_learned_potential_in_cm⁻¹": 0, "top_of_the_phonon_spectrum_by_a_learned_potential_in_cm⁻¹": 684, "mean_phonon_frequency_by_a_learned_potential_in_cm⁻¹": 414, "ratio_of_the_lowest_phonon_gap's_upper_edge_to_its_lower_(1_if_there_is_no_gap)_by_a_learned_potential": 1.01, "zero-point_energy_by_a_learned_potential_in_meV_per_atom": 76.9, "vibrational_entropy_at_298_K_by_a_learned_potential_in_J/(K·mol_of_atoms)": 14.6, "harmonic_heat_capacity_at_298_K_by_a_learned_potential_in_J/(K·mol_of_atoms)": 17.8}, "notes_on_the_results": {"notes": ["Harmonic phonons in the learned potential PET-OMat, which learned PBE, from moving each atom in a supercell at least 11 Å across. The potential itself relaxed the crystal, to 9.62 Å³ per atom, and every value here is for that structure, which DFT didn't relax. The potential has no electric fields, so a polar insulator's LO–TO splitting is missing, and the top of its spectrum may be too low. PET-OMat learned the oxides and fluorides of Co with a Hubbard U. PET-OMat takes no spins as input, and learned mostly from parallel ones.", "Stability: no mode is imaginary at the wavevectors that were calculated, and the interpolation finds none between them, though it can miss a weak instability to a uniform strain.", "At Γ the optical modes are at 198 (×3), 206 (×3), 230 (×3), 337 (×2), 372 (×3), 438 (×3), 440, 472 (×2), 497 (×3), 498 (×3), 503 (×2), 539 (×3), 594 (×3), 633 (×3), 661 and 684 cm⁻¹. No mode elsewhere is higher.", "On the zone's boundary, where a wave doubles the cell, the lowest mode at each point is 105 cm⁻¹ at L and 147 cm⁻¹ at X. The softest has 72% of its kinetic energy on Co and 28% on O, and moves the atoms mostly across the wavevector.", "Branches, with each element's share of their kinetic energy: 40 from 0 to 648 cm⁻¹ (55% O, 45% Co); 2 from 656 to 684 cm⁻¹ (96% O). The gap between them is 8 cm⁻¹ wide, and the frequency of its upper edge is 1.01 times that of its lower edge.", "The mean frequency is 414 cm⁻¹. By element it is 292 for Co and 505 for O. At 298 K the root-mean-square displacement along one axis is 0.058 Å for Co and 0.066 Å for O.", "The zero-point energy is 76.9 meV per atom, and the vibrational free energy, with it, is 59 meV per atom at 298 K, −11 at 600 K and −158 at 1000 K. At 298 K the entropy is 14.6 and the heat capacity at constant volume 17.8 J/(K·mol of atoms), which is 71% of 3R. These leave out anharmonicity, thermal expansion and any part of the electrons or spins.", "Along (ζ, 0, 0), ζ = 0: 0 (×3), 198 (×3), 206 (×3), 230 (×3), 337 (×2), 372 (×3), 438 (×3), 440, 472 (×2), 497 (×3), 498 (×3), 503 (×2), 539 (×3), 594 (×3), 633 (×3), 661, 684; ζ = 1/2*: 84 (×2), 136, 175 (×2), 194, 212, 214 (×2), 239 (×2), 247, 318, 327, 338 (×2), 368, 405, 452 (×2), 453, 473, 476, 486, 493, 495, 499 (×2), 520 (×2), 539 (×2), 541, 558, 593 (×2), 606, 627 (×2), 632, 657, 679; ζ = 1: 147 (×2), 151 (×2), 192 (×2), 204 (×2), 257 (×2), 279 (×2), 282 (×2), 289 (×2), 374 (×2), 465 (×2), 476 (×2), 482 (×2), 483 (×2), 499 (×2), 526 (×2), 561 (×2), 570 (×2), 580 (×2), 619 (×2), 622 (×2), 662 (×2).", "Along (ζ, ζ, 0), ζ = 0: as above; ζ = 1/2*: 92, 120, 162, 163, 185, 196, 200, 219, 221, 232, 240, 275, 279, 325, 335, 339, 343, 395, 455, 460, 461, 476, 476, 483, 489, 489, 499, 506, 530, 531, 538, 540, 550, 569, 593, 597, 604, 606, 624, 646, 657, 674; ζ = 1: 147 (×2), 151 (×2), 192 (×2), 204 (×2), 257 (×2), 279 (×2), 282 (×2), 289 (×2), 374 (×2), 465 (×2), 476 (×2), 482 (×2), 483 (×2), 499 (×2), 526 (×2), 561 (×2), 570 (×2), 580 (×2), 619 (×2), 622 (×2), 662 (×2).", "Along (ζ, ζ, ζ), ζ = 0: as above; ζ = 1/4*: 59 (×2), 132, 177 (×2), 190, 210 (×2), 221, 225, 245 (×2), 324 (×2), 341, 361 (×2), 419, 448, 449 (×2), 474 (×2), 490 (×2), 491, 502 (×2), 519 (×2), 525, 536 (×2), 557, 596 (×2), 600, 624 (×2), 641, 658, 681; ζ = 1/2: 105 (×2), 144 (×2), 185, 210 (×2), 212, 219, 241, 279 (×2), 282, 288 (×2), 359 (×2), 410, 457 (×2), 465, 475 (×2), 475, 488 (×2), 506 (×2), 531 (×2), 533 (×2), 544, 576, 597, 602 (×2), 610 (×2), 648, 668, 671."]}, "run_times": {"this_calculation": ["The learned potential PET-OMat, relaxation, and finite-displacement phonons in a supercell (112 atoms, 84 displacements): 49 s on 4 vCPUs (AMD EPYC).", "phonopy, phonon spectrum and thermal properties from given force constants (14 atoms): 2 s on 4 vCPUs (AMD EPYC).", "phonopy, phonon dispersion from given force constants (14 atoms): 2 s on 4 vCPUs (AMD EPYC).", "Together these used 3.5 vCPU-minutes."]}}